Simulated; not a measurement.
{"formula": "La2Ni3IrSb4", "space_group": "P-4m2", "property": "Mössbauer parameters", "of": {"nucleus": "121Sb"}, "method": {"name": "r²SCAN", "program": "dft", "known_error": "In our tests its isomer shifts missed 16 measured ones by 0.5 mm/s on average, and its quadrupole couplings missed 83 measured ones of various elements, three of them Sb's, by 10% in the median."}, "notes": ["The parameters are for atoms at rest. Velocities are for the γ ray of 37.13 keV. The coupling is eQVzz, for the ground level's tabulated quadrupole moment Q of −543 mb (Stone, IAEA, INDC(NDS)-0833, 2021). A site's number counts its element's sites in the structure's order.", "The isomer shift is against InSb, from the density at the nucleus by a straight line that is fitted to the measured shifts of 16 sites. In our tests that line put InSb itself at +0.47 mm/s, and not at zero. How well it ranks similar crystals hasn't been tested.", "Spin–orbit coupling is left out, which can move the gradients at and beside Ir and Sb. In our tests it moved some heavy elements' by next to nothing, and Bi's in Bi₂Se₃ by over half."], "values": {"sites": {"Sb1": {"isomer_shift_mm_per_s": 0.21, "quadrupole_coupling_mm_per_s": 8.23, "Vzz_1e21_V_per_m2": -18.8, "asymmetry": 0, "Vzz_axis": "along c"}, "Sb2": {"isomer_shift_mm_per_s": 0.34, "quadrupole_coupling_mm_per_s": 7.88, "Vzz_1e21_V_per_m2": -18.0, "asymmetry": 0, "Vzz_axis": "along c"}, "Sb3": {"isomer_shift_mm_per_s": 2.3, "quadrupole_coupling_mm_per_s": -0.96, "Vzz_1e21_V_per_m2": 2.18, "asymmetry": 0.24, "Vzz_axis": "at right angles to c"}}, "mean_isomer_shift_mm_per_s": 1.29}, "structure": {"cell": {"a": 4.53, "c": 10.081}, "sites": [["La", "2g", 0, 0.5, 0.2422], ["Ni", "1a", 0, 0, 0], ["Ni", "2g", 0, 0.5, 0.6176], ["Ir", "1b", 0.5, 0.5, 0], ["Sb", "1c", 0.5, 0.5, 0.5], ["Sb", "1d", 0, 0, 0.5], ["Sb", "2g", 0, 0.5, 0.8673]], "relaxed_in": "r²SCAN", "starting_structure": "a calculated one from the Alexandria database"}, "ground_state": {"method": "r²SCAN", "program": "dft", "energy_above_hull_meV_per_atom": 33, "magnetic_order": "none"}, "notes_on_the_results": {"notes": ["By Löwdin's projections, Sb1's valence shell holds 1.64 s and 3.53 p electrons, of which the p orbital along the axis of Vzz holds 1.32 electrons, and the two across it 1.10 each on average; Sb2's valence shell holds 1.63 s and 3.53 p electrons, of which the p orbital along the axis of Vzz holds 1.31 electrons, and the two across it 1.11 each on average; Sb3's valence shell holds 1.53 s and 3.61 p electrons, of which the p orbital along the axis of Vzz holds 1.22 electrons, and the two across it 1.19 each on average. These counts move charge from anions to cations, so they compare only between sites with like neighbours, and to about 0.03 electron. In our tests such counts followed large changes of a gradient, but not always those of about 10%. In a few test crystals an s electron was worth about −19 mm/s of shift, and a p electron +1."]}, "run_times": {"this_property": ["r²SCAN single point with electric field gradients, 2 runs (10 atoms): 27 s (968 k-points) and 45 s (1,960 k-points) on 16 vCPUs (AMD EPYC).", "r²SCAN single point (10 atoms, 432 k-points): 70 s on 4 vCPUs (AMD EPYC).", "Together these used 24 vCPU-minutes."]}}